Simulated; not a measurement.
{"formula": "ReGaSi", "space_group": "P4/nmm", "property": "infrared spectrum", "method": {"name": "r²SCAN, from the harmonic vibrations at Γ and the Born charges", "program": "dft", "known_error": "In our tests of r²SCAN on 200 measured infrared and Raman lines of 41 crystals, half of the frequencies were within 1.6% and nine in ten within 7%, soft ones worst, but no intensity was compared with a measurement."}, "notes": ["By symmetry, the optical modes are 3A1g + 3Eg, seen in Raman spectra alone; and 2A2u + 2Eu, seen in infrared spectra alone.", "Only a few kinds of bond are examined in naming a mode's motion, so it may also stretch others.", "The lines are at their harmonic, transverse frequencies. Stability away from Γ wasn't calculated. Intensities are areas, averaged over directions and for a mole of the formula as it's written. A relative one has the largest as 100, and is null where symmetry forbids the line. Brackets give the direction of the field that is absorbed. Only the main shares of the kinetic energy are given.", "The values leave out spin–orbit coupling.", "The remaining notes are on the crystal's structure and ground state.", "In an intermetallic compound, boride, carbide or silicide of a transition metal, the gap in r²SCAN can be too wide as well as too narrow."], "values": {"infrared_active_lines": 4, "strongest_line_cm-1": 280, "its_intensity_km_per_mol": 1644, "total_intensity_km_per_mol": 3015, "highest_polar_longitudinal_frequency_cm-1": 482, "lines": [{"frequency_cm-1": 132, "symmetry": "Eu (⊥ c)", "relative_intensity": 28, "raman_active": false, "kinetic_energy": "Ga 75%, Re 22%"}, {"frequency_cm-1": 134, "symmetry": "Eg", "relative_intensity": null, "raman_active": true, "kinetic_energy": "Re 92%"}, {"frequency_cm-1": 172, "symmetry": "A1g", "relative_intensity": null, "raman_active": true, "kinetic_energy": "Re 84%"}, {"frequency_cm-1": 196, "symmetry": "A2u (∥ c)", "relative_intensity": 23, "raman_active": false, "kinetic_energy": "Ga 69%, Re 30%"}, {"frequency_cm-1": 197, "symmetry": "Eg", "relative_intensity": null, "raman_active": true, "kinetic_energy": "Ga 93%"}, {"frequency_cm-1": 247, "symmetry": "A1g", "relative_intensity": null, "raman_active": true, "kinetic_energy": "Ga 84%, Re 15%"}, {"frequency_cm-1": 280, "symmetry": "Eu (⊥ c)", "relative_intensity": 100, "raman_active": false, "kinetic_energy": "Si 87%", "motion": "stretches Re–Si"}, {"frequency_cm-1": 352, "symmetry": "Eg", "relative_intensity": null, "raman_active": true, "kinetic_energy": "Si 98%", "motion": "stretches Re–Si"}, {"frequency_cm-1": 444, "symmetry": "A2u (∥ c)", "relative_intensity": 33, "raman_active": false, "kinetic_energy": "Si 89%", "motion": "stretches Re–Si"}, {"frequency_cm-1": 448, "symmetry": "A1g", "relative_intensity": null, "raman_active": true, "kinetic_energy": "Si 97%", "motion": "stretches Re–Si"}]}, "structure": {"origin_choice": 2, "cell": {"a": 3.189, "c": 8.026}, "sites": [["Re", "2c", 0.25, 0.25, 0.2299], ["Ga", "2c", 0.25, 0.25, 0.5858], ["Si", "2c", 0.25, 0.25, 0.9151]], "relaxed_in": "r²SCAN", "starting_structure": "a calculated one from the Materials Cloud three-dimensional crystals database, as copied in the data set Massive Atomic Diversity"}, "ground_state": {"method": "r²SCAN", "program": "dft", "energy_above_hull_meV_per_atom": 0, "magnetic_order": "none"}, "notes_on_the_results": {"notes": ["The Born charges, as means over directions and each element's atoms, are −7.31 for Re, 3.23 for Ga and 4.08 for Si."]}, "run_times": {"this_property": ["r²SCAN DFPT Γ-point phonons, permittivity and Born charges with their ground state (6 atoms, 256 k-points, further k-points of its own for the field's response): 23 s on 16 vCPUs (Intel Xeon)."]}}